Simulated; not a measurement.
{"formula": "Y5Pd4In", "space_group": "P4/mmm", "property": "relaxed structure and formation energy", "method": {"name": "r²SCAN", "program": "dft", "known_error": "On alloys and other crystals with few anions or none in our tests, it missed measured formation enthalpies by 0.05 eV per atom and volumes by 1.5% on average. Its competing phases and elements may have used any of our builds. Put on one zero, their energies agreed within 0.13 meV per atom in nine of ten, but about one magnetic run in fifty ended in another state."}, "notes": ["A learned potential took the relaxation's first steps, and DFT finished it. No distortion of lower symmetry was looked for, except any that an order of spins or orbitals brings, so the crystal may be unstable against one.", "The hull is built from a list of measured and predicted phases of these elements, in the same method. Most of those were relaxed by a learned potential and then loosely by DFT, which in a few left the potential's cell as it was.", "In our tests the cohesive energies of 22 transition metals missed by 0.4 eV per atom on average, and a compound carries its elements' errors in proportion.", "The states at the Fermi level are averaged over about 0.1 eV.", "A label such as Y1 counts that element's sites, in the structure's order.", "The formation energy is relative to hcp Y (ferromagnetic in r²SCAN, unlike the real metal; the moments lower that metal by about 40 meV per Y atom), fcc Pd (ferromagnetic in r²SCAN, unlike the real metal; the moments lower that metal by about 10 meV per Pd atom) and tetragonal In.", "Our list of phases has no other structure of this formula, so none was compared."], "structure": {"cell": {"a": 3.514, "c": 18.162}, "sites": [["Y", "1a", 0, 0, 0], ["Y", "2g", 0, 0, 0.1924], ["Y", "2g", 0, 0, 0.3829], ["Pd", "2h", 0.5, 0.5, 0.0956], ["Pd", "2h", 0.5, 0.5, 0.2891], ["In", "1d", 0.5, 0.5, 0.5]], "relaxed_in": "r²SCAN", "before_relaxation": {"source": "a calculated one from the Alexandria database", "space_group": "P4/mmm", "cell": {"a": 3.561, "c": 17.993}, "sites": [["Y", "1a", 0, 0, 0], ["Y", "2g", 0, 0, 0.1928], ["Y", "2g", 0, 0, 0.3838], ["Pd", "2h", 0.5, 0.5, 0.0962], ["Pd", "2h", 0.5, 0.5, 0.2909], ["In", "1d", 0.5, 0.5, 0.5]]}}, "values": {"formation_energy_eV_per_atom": -0.834, "energy_above_hull_meV_per_atom": 37, "cohesive_energy_eV_per_atom": 4.77, "band_gap_eV": 0.0, "states_at_fermi_level_per_eV_per_atom": 0.54, "unenhanced_sommerfeld_coefficient_mJ_per_K2_per_mol_of_atoms": 1.26, "density_g_per_cm3": 7.29, "volume_Å3_per_atom": 22.43, "magnetic_order": "none", "dimensions_of_bonding": 3, "is_polar": false, "nearest_neighbours_Å": {"Y–Pd": 3.01, "Y–In": 3.27}, "neighbours": {"Y1": "8 Pd at 3.03 Å and 6 Y (2 at 3.49 and 4 at 3.51 Å)", "Y2": "8 Pd at 3.04 Å and 6 Y (1 at 3.46, 1 at 3.49 and 4 at 3.51 Å)", "Y3": "4 Pd at 3.01 Å, 4 In at 3.27 Å and 5 Y (1 at 3.46 and 4 at 3.51 Å)", "Pd1": "8 Y (4 at 3.03 and 4 at 3.04 Å) and 6 Pd (1 at 3.47 and 5 at 3.51 Å)", "Pd2": "8 Y (4 at 3.01 and 4 at 3.04 Å) and 5 Pd at 3.51 Å", "In": "8 Y at 3.27 Å and 4 In at 3.51 Å"}, "shortest_distances_of_other_pairs_Å": {"Pd–In": 3.83}, "lowest_mixture_of_other_formulas": [{"formula": "YPd", "space_group": "Cmcm", "share_of_atoms": 0.739, "formation_energy_eV_per_atom": -0.921, "structure_is_from": "the Materials Project"}, {"formula": "Y11Pd4In9", "space_group": "Cmmm", "share_of_atoms": 0.185, "formation_energy_eV_per_atom": -0.788, "structure_is_by_analogy": true}, {"formula": "Y3In2", "space_group": "I4/mcm", "share_of_atoms": 0.077, "formation_energy_eV_per_atom": -0.592, "structure_is_by_analogy": true}], "energy_above_that_mixture_meV_per_atom": 37}, "notes_on_the_results": {"notes": ["No lower state came from starting with parallel spins."]}, "run_times": {"relaxation_and_ground_state": ["The learned potential PET-MAD, first guess at the structure, which DFT may not use (10 atoms): 10 s on 4 vCPUs (Intel Xeon).", "r²SCAN single point, 5 runs (10 atoms): from 10 s (144 k-points, light settings) to 22 s (392 k-points) on 4 vCPUs (AMD EPYC), summing to 82 s.", "r²SCAN relaxation (10 atoms, 162 k-points, 6 steps): 26 s on 4 vCPUs (AMD EPYC).", "r²SCAN relaxation (10 atoms, 392 k-points, 5 steps): 13 s on 16 vCPUs (AMD EPYC).", "r²SCAN single point with band energies (10 atoms, 256 k-points, bands at 124 k-points): 12 s on 16 vCPUs (AMD EPYC).", "Together these used 15 vCPU-minutes."]}}